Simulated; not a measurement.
{"material": "amorphous As₃₈Te₆₂", "nominal_atomic_percent": {"As": 38.0, "Te": 62.0}, "how_its_cells_were_made": "A learned potential (a NEP) cooled 6 melts of about 100 atoms (starting temperature 1200 K) at 0.7 K/ps, under 0.3 GPa, and another, PET-MAD, annealed them. VASP, in r²SCAN+rVV10 without spin, then relaxed each glass's atoms and volume at 0 K. The melts were cooled under a load, which was chosen to bring six trial glasses near their measured densities. So fast a quench leaves more disorder than a real glass has, and the composition may really crystallise or unmix.", "cell": "Number 5 of 6. One cell's values scatter about the glass's.", "atoms_in_the_cell": {"As": 38, "Te": 62}, "structure": {"method": "A learned potential's quench, last relaxed in r²SCAN+rVV10 by our DFT code.", "cubic_cell_side_angstrom": 14.891, "positions_angstrom": {"As": [[1.72, 10.68, 2.61], [5.76, 4.59, 2.42], [7.06, 11.08, 1.66], [0.21, 4.78, 12.55], [8.37, 2.7, 10.56], [2.92, 4.09, 3.48], [6.38, 3.18, 4.44], [13.12, 9.16, 10.29], [1.72, 11.47, 8.67], [14.31, 10.47, 1.77], [2.43, 5.54, 11.76], [10.79, 11.71, 9.45], [14.37, 2.91, 11.05], [7.72, 3.96, 1.02], [11.79, 2.53, 5.85], [14.24, 0.75, 1.64], [2.99, 6.5, 2.89], [4.42, 9.76, 12.54], [14.24, 4.45, 1.92], [10.18, 3.83, 7.33], [14.62, 2.73, 0.23], [3.94, 12.61, 5.86], [6.14, 14.7, 2.22], [6.83, 4.94, 12.91], [7.28, 7.61, 7.58], [10.4, 14.57, 1.35], [0.49, 3.76, 3.97], [2.11, 13.13, 2.43], [10.98, 11.84, 3.55], [1.63, 7.71, 10.82], [9.37, 8.82, 10.81], [13.37, 6.02, 11.26], [14.56, 8.01, 1.48], [5.08, 3.18, 12.56], [13.2, 1.42, 7.63], [11.0, 9.28, 9.01], [6.57, 1.39, 11.61], [7.76, 1.27, 13.76]], "Te": [[11.6, 5.72, 0.12], [6.85, 9.06, 13.28], [0.73, 10.03, 13.32], [3.15, 4.49, 9.46], [7.64, 12.4, 11.67], [7.56, 0.57, 7.5], [1.03, 7.0, 8.34], [6.81, 3.13, 8.49], [11.35, 1.79, 0.02], [6.6, 5.77, 10.38], [11.8, 3.47, 2.49], [14.29, 0.49, 12.12], [4.06, 4.18, 5.83], [14.38, 9.34, 7.9], [9.33, 7.8, 5.84], [8.17, 13.58, 14.09], [9.86, 11.34, 5.87], [13.59, 5.12, 5.99], [11.22, 0.37, 12.27], [12.35, 12.25, 7.37], [11.8, 5.78, 8.01], [5.42, 6.82, 14.14], [14.67, 13.33, 8.88], [0.94, 1.2, 3.66], [4.86, 1.02, 4.15], [4.81, 12.31, 12.03], [8.83, 6.34, 1.5], [7.63, 12.91, 3.55], [9.21, 5.08, 5.13], [2.38, 0.7, 11.78], [11.97, 3.77, 11.54], [13.09, 10.35, 4.12], [12.07, 12.7, 0.43], [5.36, 1.77, 14.8], [3.92, 8.79, 10.12], [8.65, 2.27, 2.81], [9.94, 0.49, 5.64], [2.75, 9.65, 0.39], [1.68, 12.35, 12.11], [6.05, 10.98, 5.96], [12.08, 7.58, 2.22], [9.59, 0.53, 9.65], [1.89, 10.94, 6.1], [9.33, 6.22, 10.37], [2.32, 5.87, 0.42], [12.66, 11.53, 11.3], [0.93, 14.0, 0.24], [9.32, 9.71, 2.01], [0.68, 7.38, 3.82], [2.32, 3.11, 0.26], [11.91, 14.54, 3.59], [12.27, 7.66, 13.0], [5.0, 8.47, 6.53], [7.58, 9.75, 9.07], [2.75, 1.62, 9.25], [14.82, 14.64, 6.31], [3.81, 13.24, 8.41], [0.05, 3.4, 7.73], [4.43, 12.87, 1.25], [10.35, 10.68, 14.52], [6.76, 6.89, 3.48], [5.31, 9.3, 2.52]]}}, "density": {"method": "The volume that VASP's r²SCAN+rVV10 gave after the learned potential's quench.", "known_error": "It was about 4% under the measured density in 32 chalcogenide glasses and films.", "g_per_cm3": 5.41}, "thermal_conductivity": {"method": "Calculated by the harmonic theory of Allen and Feldman, in r²SCAN+rVV10 without spin, by our plane-wave PAW DFT code. That relaxed the cell's atoms again at its volume, to 0.003 eV/Å, and found its force constants by perturbation theory, at 300 eV and Γ. They were interpolated to 4×4×4 wavevectors. The long-ranged forces of the Born charges are left out in this cell, where the filled and empty levels at that k-point, which may be a defect's, lie within 0.5 eV, and the levels there are smeared by 0.05 eV. A mode's diffusivity sums its couplings to the others by the heat flux, and we gave that sum's delta function a Gaussian's standard deviation of 0.29 meV, which is four spacings of the lower half of the modes. The modes have Bose–Einstein statistics, and the structure is frozen at every temperature. Anharmonicity, the long free paths of sound waves, any electrons' heat and a film's interfaces are left out.", "known_error": "It usually reads low, and it failed its check on changes. For about 35 chalcogenide glasses and films at room temperature, it gave a median of about 0.75 of the measured value, and 0.6 to 1.15 for eight in ten. Most bulk selenides read about 0.7, as did Ge₂Sb₂Te₅, the best-measured film, while one laboratory's films and two Te-rich glasses mostly read high. It followed the changes among bulk Ge–Ga–Se glasses, but among like tellurides it did worse than assuming none. Other temperatures are unchecked, and many such glasses soften or crystallise below 600 K.", "cautions": ["Some of these results are doubtful; see the notes after them."], "at_300_k_w_per_m_k": 0.136, "along_x_y_and_z_at_300_k_w_per_m_k": [0.143, 0.141, 0.123], "by_temperature_w_per_m_k": {"100 K": 0.128, "150 K": 0.133, "200 K": 0.134, "250 K": 0.135, "300 K": 0.136, "400 K": 0.136, "500 K": 0.136, "600 K": 0.136}, "notes_on_the_results": {"cautions": ["In this cell, some interpolated modes away from Γ are imaginary, and are left out."]}}, "run_times": ["r²SCAN+rVV10 relaxation, perturbation theory and Allen–Feldman sums in our DFT code (100 atoms): 3,092 s on 16 vCPUs (AMD EPYC)."]}